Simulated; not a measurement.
{"formula": "LiCuAl2S4", "space_group": "I-4", "property": "relaxed structure and formation energy", "method": {"name": "r²SCAN", "program": "dft", "known_error": "On compounds other than oxides and halides in our tests, it missed measured formation enthalpies by 0.06 eV per atom and volumes by 1.6% on average. Its competing phases and elements may have used any of our builds. Put on one zero, their energies agreed within 0.13 meV per atom in nine of ten, but about one magnetic run in fifty ended in another state."}, "notes": ["A learned potential took the relaxation's first steps, and DFT finished it. No distortion of lower symmetry was looked for, except any that an order of spins or orbitals brings, so the crystal may be unstable against one.", "The hull is built from a list of measured and predicted phases of these elements, in the same method. Most of those were relaxed by a learned potential and then loosely by DFT, which in a few left the potential's cell as it was.", "In our tests the cohesive energies of 22 transition metals missed by 0.4 eV per atom on average, and a compound carries its elements' errors in proportion.", "A label such as Al1 counts that element's sites, in the structure's order.", "The formation energy is relative to bcc Li, fcc Cu, fcc Al and orthorhombic S₈.", "Our list of phases has no other structure of this formula, so none was compared.", "r²SCAN puts Cu's and Ag's filled d levels too high, so such a compound's gap is typically 0.6 to 1.1 eV too narrow, and can close."], "structure": {"cell": {"a": 5.396, "c": 10.408}, "sites": [["Li", "2a", 0, 0, 0], ["Cu", "2c", 0, 0.5, 0.25], ["Al", "2b", 0, 0, 0.5], ["Al", "2d", 0, 0.5, 0.75], ["S", "8g", 0.2346, 0.2444, 0.6276]], "relaxed_in": "r²SCAN", "before_relaxation": {"source": "a calculated one, made by putting other elements into a structure from the Materials Project or the Crystallography Open Database and relaxing it with the learned potential PET-OMat", "space_group": "I-4", "cell": {"a": 5.428, "c": 10.449}, "sites": [["Li", "2a", 0, 0, 0], ["Cu", "2c", 0, 0.5, 0.25], ["Al", "2b", 0, 0, 0.5], ["Al", "2d", 0, 0.5, 0.75], ["S", "8g", 0.2355, 0.2449, 0.6273]]}}, "values": {"formation_energy_eV_per_atom": -1.217, "energy_above_hull_meV_per_atom": 6, "cohesive_energy_eV_per_atom": 4.28, "band_gap_eV": 2.72, "gap_is_direct": true, "least_direct_gap_eV": 2.72, "density_g_per_cm3": 2.77, "volume_Å3_per_atom": 18.94, "magnetic_order": "none", "dimensions_of_bonding": 3, "is_polar": false, "nearest_neighbours_Å": {"Al–S": 2.26, "Cu–S": 2.33, "Li–S": 2.39}, "neighbours": {"Li": "4 S at 2.39 Å [LiS₄ tetrahedron]", "Cu": "4 S at 2.33 Å [CuS₄ tetrahedron, angles 107 to 114°]", "Al1": "4 S at 2.26 Å [AlS₄ tetrahedron]", "Al2": "4 S at 2.26 Å [AlS₄ tetrahedron]", "S": "2 Al at 2.26 Å, 1 Cu at 2.33 Å and 1 Li at 2.39 Å"}, "shortest_distances_of_other_pairs_Å": {"Li–Cu": 3.75, "Li–Al": 3.75, "Cu–Al": 3.75, "Al–Al": 3.75}, "lowest_mixture_of_other_formulas": [{"formula": "CuAlS2", "space_group": "I-42d", "share_of_atoms": 0.5, "formation_energy_eV_per_atom": -0.971, "structure_is_from": "the Materials Project"}, {"formula": "LiAlS2", "space_group": "Pna2_1", "share_of_atoms": 0.5, "formation_energy_eV_per_atom": -1.475, "structure_is_from": "the Materials Project"}], "energy_above_that_mixture_meV_per_atom": 6}, "notes_on_the_results": {"notes": ["Through its 4 S, Li shares corners with 4 Cu and 8 Al. Through its 4 S, Cu shares corners with 4 Li and 8 Al. Through its 4 S, each Al shares corners with 4 Li, 4 Cu and 4 Al (Al–S–Al 112°).", "No moments survive from a start with parallel spins.", "The band gap is direct, at Γ."]}, "run_times": {"relaxation_and_ground_state": ["r²SCAN single point, 2 runs (8 atoms): 11 s (75 k-points, spin-polarised) and 14 s (245 k-points) on 4 vCPUs (Intel Xeon).", "r²SCAN relaxation (8 atoms, 75 k-points, 5 steps): 12 s on 4 vCPUs (Intel Xeon Platinum 8488C).", "r²SCAN single point with band energies, 3 runs (8 atoms, 75 k-points): from 5 s (bands at 15 k-points) to 12 s (bands at 80 k-points) on 4 vCPUs (Intel Xeon 6975P-C), summing to 23 s.", "Together these used 4.0 vCPU-minutes."]}}